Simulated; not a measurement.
{"formula": "V(PO4)F", "space_group": "C2/c", "property": "band gap", "method": {"name": "HSE06, without phonons or spin–orbit coupling", "program": "dft", "known_error": "In our tests on seven magnetic oxides of Ti or V, HSE06's gap was 0.9 to 2.2 eV wider than the measured one."}, "notes": ["The least direct gap is taken within one spin.", "HSE06's band edges were sought on its k-mesh, at points where the ground state's bands lie at or near their edges, and where its own levels pointed to a narrower gap. So a place that symmetry doesn't fix is usually taken from those bands, and is only rough.", "Excitations within a partly filled d shell can absorb light far below this gap.", "Coordinates of k are in the reciprocal axes of the conventional cell.", "The remaining notes are on the crystal's structure and ground state.", "r²SCAN+U can choose the wrong magnetic order, or give one to a crystal that really has none.", "A U can give moments to a compound with one d electron that really has none, as it does the metal SrVO₃, and VO₂, whose ions really pair."], "caution": "The crystal's structure or ground state is in some doubt; see the notes after the results.", "values": {"band_gap_eV": 2.85, "gap_type": "indirect, but nearly direct", "valence_top_at": "near k = (0.67, 0, −0.67)", "conduction_bottom_at": "zone-boundary point k = (0.5, 0.5, −0.5)", "least_direct_gap_eV": 2.88, "least_direct_gap_at": "zone-boundary point k = (0.5, 0.5, −0.5)", "sizes_of_the_largest_moments_within_atomic_spheres_μB": {"V": 0.8}}, "structure": {"cell": {"a": 7.174, "b": 7.161, "c": 7.151, "beta": 118.05}, "sites": [["V", "4c", 0.25, 0.25, 0], ["P", "4e", 0, 0.1224, 0.25], ["O", "8f", 0.1044, 0.2524, 0.1537], ["O", "8f", 0.1706, 0.0068, 0.426], ["F", "4e", 0, 0.6663, 0.25]], "relaxed_in": "r²SCAN+U (U = 1 eV on V)", "starting_structure": "a calculated one from the Materials Project"}, "ground_state": {"method": "r²SCAN+U", "program": "dft", "energy_above_hull_meV_per_atom": 0, "band_gap_eV": 1.26, "magnetic_order": "ferromagnetic", "kind_of_order_is_decided_in_this_method": false}, "notes_on_the_results": {"notes": ["Both edges belong to the majority spin.", "The remaining notes are on the crystal's structure and ground state.", "The magnetic order is undecided, since the lowest states are too close to rank with confidence.", "The gap depends on the order: in r²SCAN+U and on the same k-points, another state, with opposed spins and no net moment, has a gap that is 0.11 eV wider."]}, "run_times": {"this_property": ["HSE06 single point with band energies (14 atoms, 45 k-points, bands at 4 k-points, spin-polarised): 1.8 min on 16 vCPUs (AMD EPYC)."]}}